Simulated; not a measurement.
{"material": "amorphous C₅₄H₂₆Si₂₀ at 1.998 g/cm³", "nominal_atomic_percent": {"C": 54.0, "H": 26.0, "Si": 20.0}, "how_its_cells_were_made": "Learned potentials (NEPs) cooled 6 melts of about 123 atoms (starting temperature 3700 to 4000 K) at 8 to 35 K/ps, at the stated density. Of several coolings of each, the amorphous one of lowest energy was annealed by the learned potential PET-MAD. The amorphous ones were 5 from NEP89 and 1 from the NEP fitted to PBEsol. VASP, in r²SCAN+rVV10 without spin, then relaxed each glass's atoms at 0 K. Springs hindered gas molecules from forming while it was hot. The density is an input. So fast a quench leaves far more dangling bonds than a real film has, and the composition may really crystallise or unmix.", "cell": "Number 4 of 6. One cell's values scatter about the glass's.", "atoms_in_the_cell": {"C": 66, "H": 32, "Si": 24}, "structure": {"method": "A learned potential's quench, last relaxed in r²SCAN+rVV10 by our DFT code.", "cubic_cell_side_angstrom": 10.76, "positions_angstrom": {"C": [[7.15, 1.44, 4.32], [10.22, 8.39, 9.05], [7.45, 1.16, 2.98], [6.26, 2.76, 7.64], [10.28, 10.13, 0.77], [2.56, 2.93, 9.3], [9.77, 7.34, 1.68], [1.0, 9.2, 5.65], [9.76, 7.08, 5.07], [6.68, 5.27, 9.72], [8.3, 1.05, 5.23], [3.9, 10.46, 2.83], [4.69, 4.17, 5.08], [1.29, 4.91, 1.42], [5.1, 3.12, 8.36], [9.87, 8.44, 7.58], [7.35, 9.5, 9.17], [7.51, 5.85, 3.51], [4.2, 4.24, 8.19], [0.38, 0.55, 8.99], [4.97, 2.9, 4.39], [2.45, 10.13, 2.78], [4.89, 7.89, 7.95], [6.68, 2.45, 6.3], [0.77, 2.29, 0.76], [8.57, 5.12, 3.89], [2.61, 2.62, 3.23], [7.83, 5.87, 10.16], [10.29, 7.14, 0.43], [7.2, 8.01, 9.18], [6.07, 7.38, 8.67], [3.3, 7.92, 4.9], [4.13, 6.71, 7.54], [10.63, 0.82, 3.35], [3.16, 9.74, 7.93], [4.5, 0.89, 3.09], [2.43, 7.39, 1.02], [3.62, 2.41, 10.19], [7.85, 10.53, 2.7], [0.53, 0.45, 7.49], [9.55, 7.59, 9.97], [7.89, 1.71, 6.44], [8.73, 1.78, 1.03], [2.2, 1.12, 5.48], [5.88, 6.0, 8.85], [7.79, 2.27, 2.07], [8.18, 7.17, 9.77], [7.73, 9.36, 5.72], [3.79, 3.41, 0.59], [7.2, 1.99, 9.84], [3.55, 4.9, 5.09], [2.09, 5.46, 2.52], [6.24, 2.3, 4.93], [8.75, 10.36, 5.38], [5.92, 1.81, 10.31], [1.32, 6.08, 6.7], [2.76, 6.67, 2.18], [8.31, 1.6, 7.73], [4.92, 2.34, 9.53], [7.27, 2.22, 8.47], [4.07, 2.21, 3.55], [8.46, 1.74, 10.46], [4.53, 9.21, 7.93], [2.85, 4.04, 8.54], [4.71, 5.58, 8.12], [9.48, 5.55, 5.05]], "H": [[7.88, 10.32, 1.63], [6.44, 4.26, 10.02], [3.95, 4.41, 0.19], [9.24, 9.91, 0.55], [3.14, 10.56, 8.66], [7.16, 9.83, 3.2], [3.15, 1.64, 5.53], [8.3, 9.8, 9.62], [7.27, 6.8, 3.97], [7.32, 9.93, 8.17], [2.48, 8.96, 8.32], [5.57, 0.81, 3.02], [4.19, 7.7, 4.3], [9.82, 4.28, 0.02], [6.94, 2.85, 1.69], [3.51, 7.04, 2.86], [8.9, 5.27, 5.94], [3.74, 9.79, 0.31], [8.73, 7.7, 1.65], [7.55, 6.71, 6.69], [5.69, 1.36, 0.51], [8.53, 5.31, 0.0], [5.53, 4.5, 5.7], [6.55, 9.96, 9.75], [4.64, 3.14, 1.22], [4.61, 9.66, 2.59], [6.68, 9.63, 5.63], [6.86, 5.52, 2.71], [3.64, 8.73, 5.56], [3.38, 1.42, 10.6], [10.61, 9.42, 1.52], [5.28, 9.94, 8.18]], "Si": [[0.97, 2.25, 9.68], [0.42, 4.75, 5.6], [9.56, 1.51, 8.98], [8.46, 7.82, 6.36], [0.71, 2.05, 6.36], [1.41, 5.29, 8.48], [10.54, 3.86, 1.25], [9.52, 10.06, 3.63], [0.32, 7.59, 6.36], [2.22, 3.24, 1.49], [9.03, 3.52, 3.05], [2.19, 4.34, 4.01], [9.87, 2.01, 4.59], [10.41, 7.83, 3.42], [3.08, 6.43, 6.06], [1.71, 0.93, 3.65], [2.0, 10.43, 6.6], [10.24, 10.0, 6.54], [2.45, 9.25, 0.84], [10.46, 3.7, 8.02], [10.4, 1.05, 1.51], [0.53, 9.72, 10.03], [1.81, 8.71, 4.01], [1.22, 6.3, 0.1]]}}, "density": {"method": "It's an input.", "g_per_cm3": 2.0}, "pressure": {"method": "The static pressure at that density, in r²SCAN+rVV10 by our DFT code.", "known_error": "It was within 1.5 GPa of VASP's in 19 films. It depends on the quench, and isn't a prediction of a deposited film's stress.", "gpa": 1.5}, "thermal_conductivity": {"method": "Calculated by the harmonic theory of Allen and Feldman, in r²SCAN+rVV10 without spin, by our plane-wave PAW DFT code. That relaxed the cell's atoms again at its volume, to 0.003 eV/Å, and found its force constants by perturbation theory, at 500 eV and the k-point (¼, ¼, ¼). They were interpolated to 4×4×4 wavevectors. The long-ranged forces of the Born charges are left out in this cell, where the filled and empty levels at that k-point, which may be a defect's, lie within 0.5 eV, and the levels there are smeared by 0.05 eV. A mode's diffusivity sums its couplings to the others by the heat flux, and we gave that sum's delta function a Gaussian's standard deviation of 2 meV, which is four spacings of the lower half of the modes. The modes have Bose–Einstein statistics, and the structure is frozen at every temperature. Anharmonicity, the long free paths of sound waves, any electrons' heat and a film's interfaces are left out.", "known_error": "It failed its check, and can read far too low. For 17 films of silicon nitride, silicon and carbon at room temperature, it gave a median 0.7 of the measured value, and 0.4 to 1.0 for eight in ten. It told them apart no better than one constant does. Hydrogenated silicon came out at a third of the measured value, and a bulk diamond-like carbon at under a tenth. Three carbon films read 0.8 to 1.5 at room temperature, and 0.4 to 0.9 at 100 K.", "cautions": ["Some of these results are doubtful; see the notes after them."], "at_300_k_w_per_m_k": 0.794, "along_x_y_and_z_at_300_k_w_per_m_k": [0.84, 0.715, 0.827], "by_temperature_w_per_m_k": {"100 K": 0.343, "150 K": 0.512, "200 K": 0.637, "250 K": 0.728, "300 K": 0.794, "400 K": 0.881, "500 K": 0.933, "600 K": 0.965}, "notes_on_the_results": {"cautions": ["In this cell, halving or doubling the Gaussian changes the value at 100 K by 10%."]}}, "run_times": ["r²SCAN+rVV10 relaxation, perturbation theory and Allen–Feldman sums in our DFT code (122 atoms): 675 s on 16 vCPUs (AMD EPYC)."]}